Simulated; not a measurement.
{"formula": "Zn2Sn2AsP3", "space_group": "C2", "property": "electronic permittivity and Born charges", "method": {"name": "HSE06 perturbation theory, with the ions held, on the structure from r²SCAN", "program": "dft", "known_error": "In our tests of HSE06 on 19 crystals without moments, the electronic permittivity was typically 2% from the measured one, and at worst 35% too low."}, "notes": ["The structure's stability wasn't tested in HSE06.", "The values leave out spin–orbit coupling."], "caution": "Some of these results are doubtful; see the notes after them.", "structure": {"cell": {"a": 12.779, "b": 5.695, "c": 5.709, "beta": 116.54}, "sites": [["Zn", "4c", 0.1292, 0, 0.8696], ["Sn", "4c", 0.1258, 0.5119, 0.3793], ["As", "2a", 0, 0.2292, 0], ["P", "2b", 0, 0.7795, 0.5], ["P", "4c", 0.2501, 0.258, 0.7694]], "relaxed_in": "r²SCAN", "starting_structure": "a calculated one from the Open Quantum Materials Database"}, "values": {"electronic_permittivity": null, "refractive_index": null, "principal_refractive_indices": null, "birefringence": null, "reflectance_below_the_gap": null, "electronic_polarisability_Å3_per_formula_unit": null, "electronic_permittivity_tensor": null, "born_charges_e": null}, "ground_state": {"method": "r²SCAN", "program": "dft", "energy_above_hull_meV_per_atom": 3, "magnetic_order": "none"}, "notes_on_the_results": {"notes": ["The numbers that follow are only as calculated, and are too unsure to count as results. The response to a field didn't converge with the k-points of our usual mesh, and no finer one was run.", "Electronic permittivity ε∞, with the ions held: 9.49 along b, and from 9.61 to 9.77 in the plane of a and c, with a mean of 9.62. Well below the gap and above the vibrations, the mean gives a refractive index of 3.102, and the birefringence is 0.044.", "Born charges in e, as means over directions: Zn +1.81, Sn +2.49, As −1.85 (principal values −2.13, −1.71 and −1.71), P1 −2.28, P2 −2.23.", "Where the gap without exact exchange is narrow or closed, as it is here, HSE06's electronic permittivity can be far off.", "The remaining notes are on the crystal's structure and ground state.", "At its size, the gap in r²SCAN is typically 20 to 40% too narrow, by our tests, and can be under half the real one."]}, "run_times": {"this_property": ["HSE06 single point (8 atoms, 48 k-points): 49 s on 16 vCPUs (AMD EPYC).", "HSE06 DFPT permittivity and Born charges with their ground state (8 atoms, 48 k-points): 35 min on 16 vCPUs (AMD EPYC).", "Together these used 9.6 vCPU-hours."]}}